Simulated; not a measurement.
{"formula": "Ag14AuAs", "space_group": "Amm2", "property": "Bader charges", "method": {"name": "r²SCAN, with Bader's analysis of the density", "program": "our DFT code", "known_error": "In our tests on over 100 crystals, our DFT code's and VASP's mean charges of an element differed by 0.01 e in the median, and by about 0.3 e at most, in perchlorates, where our DFT code's match a calculation with all the electrons."}, "notes": ["Sites are numbered by element in the order of the structure's list, and are given only where an element's atoms differ by 0.05 e or more.", "A Bader charge is not an oxidation state: in a salt it's usually smaller, and in an alloy it also counts how the atoms share the space.", "Our own script averages the atoms' charges, and gives any maximum of the density on a bond between two like atoms of a non-metal or metalloid to those atoms.", "Electrons between the atoms, as in an electride, count as an atom's unless the density has a maximum there.", "The values leave out spin–orbit coupling."], "structure": {"cell": {"a": 9.491, "b": 5.83, "c": 10.077}, "sites": [["Ag", "2a", 0, 0, 0], ["Ag", "2a", 0, 0, 0.5], ["Ag", "4c", 0.2481, 0, 0.1665], ["Ag", "4c", 0.2485, 0, 0.6672], ["Ag", "4d", 0, 0.2498, 0.2501], ["Ag", "4e", 0.5, 0.2499, 0.5816], ["Ag", "8f", 0.2482, 0.2493, 0.9175], ["Au", "2b", 0.5, 0, 0.8315], ["As", "2b", 0.5, 0, 0.3297]], "relaxed_in": "r²SCAN", "starting_structure": "a calculated one from the Alexandria database"}, "values": {"mean_charges_e": {"Ag": 0.04, "Au": -0.34, "As": -0.18}, "charges_of_unlike_sites_e": {"Ag1": 0.02, "Ag2": 0.01, "Ag3": 0.03, "Ag4": 0.02, "Ag5": 0.0, "Ag6": 0.1, "Ag7": 0.05}, "mean_basin_volumes_Å3": {"Ag": 17.1, "Au": 19.9, "As": 18.9}}, "ground_state": {"method": "r²SCAN", "program": "our DFT code", "energy_above_hull_meV_per_atom": 39, "magnetic_order": "none"}, "run_times": {"this_property": ["Our DFT code, r²SCAN single point with Bader charges (16 atoms, 864 k-points): 2.0 min on 16 vCPUs (Intel Xeon)."]}}